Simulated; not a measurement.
{"material": "amorphous Si₀.₈B₀.₂O₁.₉ on Si", "family": "amorphous insulators on silicon, germanium and other cubic channels", "design": {"channel": "Si", "host": "Si", "guest": "B", "share": 0.2, "nitrogen": 0}, "what": "one periodic stack of amorphous Si₀.₈B₀.₂O₁.₉ and Si(001), with two interfaces", "formula": "B8O92Si120", "method": "A stack is periodic, with two abrupt interfaces on Si(001), and has no native oxide, interlayer, hydrogen or fixed charge. The insulator has just enough extra anions to take the electrons of the faces' cut bonds. The insulator was melted and quenched between the faces by the learned potential PET-MAD, with every mass set to 25 u, under restraints that keep the channel whole, its back bonds free of anions, the anions apart and the film unpolarised. Then r²SCAN relaxed it for up to about eight steps at one k-point, with the channel's inner planes held, and lined up the two sides by the potentials at their atoms. The insulator's edges are medians over 6 cells of the glass alone, which PET-MAD quenched and r²SCAN relaxed. They are from PBE0 with 1/ε∞ of exact exchange, in one snapshot of PET-MAD's zero-point and 300 K vibrations. The channel's edges are HSE06's at r²SCAN's lattice, with the valence edge raised as spin–orbit coupling raises r²SCAN's. The code is our DFT code, but for the channel's lattice and spin–orbit shift and the glass's ε∞, which are VASP's.", "check_against_measurements": {"summary": "This method failed its check, against internal photoemission from one group on 12 channels and photoemission from seven groups on silicon. Between channels, a change in the insulator's conduction edge over the channel's valence edge was 0.68 eV off (root mean square), where 0.5 was allowed and predicting no change gives 0.70. A change of insulator was 0.69 eV off for electrons, against 0.64, and 0.87 for holes, against 0.92. Without silica, both were about twice as far off as predicting no change. Against internal photoemission, the conduction edges of insulators other than silica lay 0.5 eV too low on silicon, on average, and 0.5 eV too high on germanium. Barriers for holes were 0.7 eV too high on average, and Al₂O₃'s and HfO₂'s on silicon 0.9 to 2.3 eV too high. Nine of the alloy channels weren't compared, SiGe among them. The channel's gap, which the barrier for electrons subtracts, is unchecked, as are the density, the permittivity and the bonds.", "properties": {}}, "caveats": ["The potential feels no long-range field, and it sets where the ions near the interface end up, and so the interface's dipole. Melting eight pairs again in r²SCAN moved their mean barriers by up to 0.7 eV, and the standard errors leave that out.", "A stack has a gap if r²SCAN gives it over 0.3 eV at its one k-point. The others are averaged in, and the mean is unsound if they are the majority.", "By our own rule, a cell is partly crystallised if its cations' strongest Bragg peak is over half a perfect crystal's. Glassy ones have 0.15 to 0.4 of it, and some lie between.", "The hybrid's gaps of these glasses can miss those of real films by about 2 eV either way. Silica's is 9.9 eV against a measured 8.9 (Afanas'ev and Stesmans, 2000)."], "against_photoemission": "This very pair wasn't compared. In the check's SiO₂ on Si, the insulator's conduction edge over the channel's valence edge is 0.11 eV below the median of 3 series of measurements (whose values span 0.2 eV), and the barrier for holes is 1.13 eV above the median of 5 series of measurements (whose values span 0.5 eV). This design may miss by another amount.", "this_stack": {"electron_barrier_ev": 2.693, "hole_barrier_ev": 6.309, "r2scan_gap_at_one_k_point_ev": 0.94}, "mean_of_all_stacks": {"electron_barrier_ev": 3.015, "hole_barrier_ev": 5.987, "percent_with_a_gap": 100.0}, "partly_crystallised": false, "strongest_bragg_peak_of_the_cations": 0.202, "mean_atom_of_the_channel_faces": {"bonds_to_insulator_anions": 2.062, "bonds_to_insulator_cations": 0.0, "bonds_along_the_face": 0.0, "share_with_under_four_bonds": 0.0}, "largest_force_left_ev_angstrom": 0.059, "quench_ps": 13.8, "structure_from_learned_potential": {"lattice_angstrom": [[10.88, 0.0, 0.0], [0.0, 10.88, 0.0], [0.0, 0.0, 31.078]], "sites_fractional": [["Si", 0.9958, 0.9301, 0.4603], ["Si", 0.2677, 0.2605, 0.4362], ["Si", 0.0231, 0.5137, 0.4412], ["Si", 0.2261, 0.7246, 0.4401], ["Si", 0.5207, 0.0138, 0.4334], ["Si", 0.7293, 0.2221, 0.426], ["Si", 0.4839, 0.4577, 0.4379], ["Si", 0.7635, 0.7596, 0.4401], ["Si", 0.1228, 0.3711, 0.3955], ["Si", 0.3701, 0.1167, 0.3931], ["Si", 0.1144, 0.871, 0.3978], ["Si", 0.379, 0.6205, 0.3998], ["Si", 0.6183, 0.368, 0.3875], ["Si", 0.8833, 0.1151, 0.3916], ["Si", 0.6288, 0.8676, 0.3938], ["Si", 0.8726, 0.616, 0.398], ["Si", 0.9993, 0.2489, 0.3503], ["Si", 0.2415, 0.9935, 0.3517], ["Si", 0.9939, 0.7457, 0.352], ["Si", 0.2514, 0.4999, 0.3523], ["Si", 0.4914, 0.2422, 0.3474], ["Si", 0.7506, 0.998, 0.3496], ["Si", 0.4979, 0.7448, 0.3522], ["Si", 0.7496, 0.4993, 0.3503], ["Si", 0.125, 0.125, 0.3063], ["Si", 0.375, 0.375, 0.3063], ["Si", 0.125, 0.625, 0.3063], ["Si", 0.375, 0.875, 0.3063], ["Si", 0.625, 0.125, 0.3063], ["Si", 0.875, 0.375, 0.3063], ["Si", 0.625, 0.625, 0.3063], ["Si", 0.875, 0.875, 0.3063], ["Si", 0.0, 0.0, 0.2626], ["Si", 0.25, 0.25, 0.2626], ["Si", 0.0, 0.5, 0.2626], ["Si", 0.25, 0.75, 0.2626], ["Si", 0.5, 0.0, 0.2626], ["Si", 0.75, 0.25, 0.2626], ["Si", 0.5, 0.5, 0.2626], ["Si", 0.75, 0.75, 0.2626], ["Si", 0.125, 0.375, 0.2188], ["Si", 0.375, 0.125, 0.2188], ["Si", 0.125, 0.875, 0.2188], ["Si", 0.375, 0.625, 0.2188], ["Si", 0.625, 0.375, 0.2188], ["Si", 0.875, 0.125, 0.2188], ["Si", 0.625, 0.875, 0.2188], ["Si", 0.875, 0.625, 0.2188], ["Si", 0.0, 0.25, 0.175], ["Si", 0.25, 0.0, 0.175], ["Si", 0.0, 0.75, 0.175], ["Si", 0.25, 0.5, 0.175], ["Si", 0.5, 0.25, 0.175], ["Si", 0.75, 0.0, 0.175], ["Si", 0.5, 0.75, 0.175], ["Si", 0.75, 0.5, 0.175], ["Si", 0.125, 0.125, 0.1313], ["Si", 0.375, 0.375, 0.1313], ["Si", 0.125, 0.625, 0.1313], ["Si", 0.375, 0.875, 0.1313], ["Si", 0.625, 0.125, 0.1313], ["Si", 0.875, 0.375, 0.1313], ["Si", 0.625, 0.625, 0.1313], ["Si", 0.875, 0.875, 0.1313], ["Si", 0.0062, 0.0001, 0.0861], ["Si", 0.2459, 0.2527, 0.0879], ["Si", 0.9981, 0.5046, 0.088], ["Si", 0.2504, 0.7526, 0.0866], ["Si", 0.5042, 0.0019, 0.0866], ["Si", 0.7502, 0.2471, 0.0857], ["Si", 0.5101, 0.4933, 0.09], ["Si", 0.7449, 0.7551, 0.0878], ["Si", 0.1309, 0.3883, 0.0445], ["Si", 0.3775, 0.1338, 0.0456], ["Si", 0.1329, 0.8823, 0.039], ["Si", 0.3967, 0.6296, 0.0508], ["Si", 0.6231, 0.3728, 0.0414], ["Si", 0.8872, 0.1297, 0.0422], ["Si", 0.6347, 0.8839, 0.0404], ["Si", 0.8686, 0.6304, 0.0457], ["Si", 0.9862, 0.2875, 0.0019], ["Si", 0.2973, 0.987, 0.9984], ["Si", 0.9791, 0.7682, 0.0035], ["Si", 0.2855, 0.5012, 0.0084], ["Si", 0.4671, 0.2799, 0.999], ["Si", 0.7886, 0.9858, 0.9979], ["Si", 0.4914, 0.7652, 0.0018], ["Si", 0.7662, 0.4854, 0.0014], ["Si", 0.11, 0.3593, 0.691], ["Si", 0.2694, 0.9747, 0.6773], ["B", 0.7502, 0.7451, 0.8762], ["O", 0.2455, 0.3993, 0.6728], ["O", 0.1981, 0.675, 0.6367], ["O", 0.3615, 0.6036, 0.6936], ["O", 0.2985, 0.7358, 0.8287], ["O", 0.377, 0.3913, 0.7409], ["O", 0.7174, 0.4318, 0.6244], ["O", 0.7519, 0.0304, 0.8749], ["O", 0.0446, 0.112, 0.8955], ["O", 0.5237, 0.2166, 0.5126], ["O", 0.3586, 0.0678, 0.7049], ["B", 0.1955, 0.6227, 0.5969], ["Si", 0.3239, 0.0251, 0.577], ["B", 0.7529, 0.5384, 0.9108], ["Si", 0.4544, 0.3998, 0.7854], ["O", 0.2777, 0.7935, 0.4843], ["O", 0.0933, 0.1097, 0.5462], ["O", 0.0435, 0.3443, 0.8684], ["Si", 0.0219, 0.0837, 0.6962], ["O", 0.27, 0.3189, 0.8881], ["Si", 0.7509, 0.4573, 0.5748], ["O", 0.1184, 0.5042, 0.9189], ["Si", 0.4992, 0.7365, 0.9024], ["O", 0.9746, 0.0042, 0.8296], ["O", 0.4317, 0.0447, 0.7819], ["O", 0.7378, 0.2922, 0.4728], ["Si", 0.3724, 0.4547, 0.6947], ["O", 0.8362, 0.8145, 0.6649], ["O", 0.3261, 0.0442, 0.9503], ["O", 0.516, 0.5389, 0.6019], ["O", 0.7381, 0.4552, 0.878], ["O", 0.1949, 0.1522, 0.8305], ["Si", 0.8029, 0.9601, 0.662], ["Si", 0.6011, 0.5094, 0.6437], ["Si", 0.7358, 0.3259, 0.7755], ["O", 0.8912, 0.0063, 0.5622], ["O", 0.7288, 0.8213, 0.5565], ["O", 0.5279, 0.7182, 0.9534], ["O", 0.8304, 0.8167, 0.8536], ["Si", 0.1008, 0.0516, 0.8522], ["O", 0.8971, 0.6216, 0.6212], ["O", 0.2241, 0.2033, 0.4827], ["O", 0.5102, 0.4306, 0.6743], ["O", 0.4704, 0.0192, 0.5678], ["Si", 0.9329, 0.4674, 0.7155], ["O", 0.6875, 0.3501, 0.5492], ["O", 0.9715, 0.4544, 0.4875], ["O", 0.7606, 0.0458, 0.951], ["O", 0.3018, 0.171, 0.5646], ["B", 0.209, 0.8695, 0.5102], ["Si", 0.1925, 0.2126, 0.5333], ["O", 0.2973, 0.6122, 0.5709], ["O", 0.4355, 0.5384, 0.8031], ["O", 0.2502, 0.6095, 0.9739], ["O", 0.515, 0.7094, 0.5435], ["O", 0.825, 0.4061, 0.7438], ["O", 0.8824, 0.8725, 0.9867], ["O", 0.5694, 0.0122, 0.9187], ["O", 0.9106, 0.2469, 0.5321], ["O", 0.0307, 0.2655, 0.9529], ["Si", 0.751, 0.9632, 0.5691], ["O", 0.8746, 0.8423, 0.461], ["O", 0.7342, 0.9959, 0.7064], ["O", 0.7227, 0.514, 0.9524], ["O", 0.7269, 0.1909, 0.7549], ["O", 0.6758, 0.6276, 0.6637], ["O", 0.1288, 0.347, 0.5424], ["Si", 0.3489, 0.5984, 0.8392], ["Si", 0.2677, 0.8184, 0.8712], ["O", 0.3711, 0.3918, 0.9877], ["O", 0.0235, 0.6891, 0.9619], ["O", 0.1878, 0.7357, 0.9041], ["Si", 0.1664, 0.4226, 0.8791], ["O", 0.9475, 0.0622, 0.48], ["O", 0.6258, 0.7684, 0.8769], ["O", 0.7911, 0.313, 0.8237], ["O", 0.0975, 0.2117, 0.6911], ["O", 0.4243, 0.7452, 0.6243], ["O", 0.1886, 0.9365, 0.8611], ["O", 0.9113, 0.4549, 0.5712], ["O", 0.8416, 0.2701, 0.8969], ["O", 0.2871, 0.0031, 0.6268], ["O", 0.4046, 0.1296, 0.8769], ["O", 0.3992, 0.8458, 0.8944], ["O", 0.7976, 0.6514, 0.9], ["Si", 0.9866, 0.3735, 0.5301], ["O", 0.3796, 0.863, 0.9973], ["Si", 0.5364, 0.0711, 0.5245], ["O", 0.3664, 0.3682, 0.4475], ["O", 0.3954, 0.2975, 0.8163], ["Si", 0.8218, 0.6686, 0.6644], ["B", 0.9706, 0.5571, 0.5955], ["O", 0.89, 0.6075, 0.7055], ["Si", 0.6617, 0.7087, 0.5325], ["O", 0.1309, 0.983, 0.6949], ["B", 0.6938, 0.0297, 0.914], ["Si", 0.1448, 0.6374, 0.9388], ["Si", 0.8327, 0.9595, 0.8382], ["Si", 0.9542, 0.1027, 0.5299], ["O", 0.6296, 0.1151, 0.4372], ["O", 0.926, 0.0458, 0.6581], ["O", 0.3113, 0.8372, 0.6899], ["O", 0.0863, 0.5746, 0.582], ["Si", 0.9875, 0.2467, 0.9035], ["O", 0.2262, 0.5139, 0.844], ["O", 0.2595, 0.9222, 0.5464], ["O", 0.555, 0.4499, 0.4855], ["O", 0.8751, 0.3852, 0.9969], ["O", 0.9807, 0.4094, 0.6679], ["O", 0.7193, 0.9821, 0.6196], ["Si", 0.6224, 0.3258, 0.5034], ["B", 0.7901, 0.3462, 0.8661], ["Si", 0.438, 0.654, 0.5832], ["O", 0.941, 0.0817, 0.74], ["O", 0.5996, 0.3834, 0.7771], ["Si", 0.7933, 0.0603, 0.749], ["O", 0.7712, 0.9766, 0.791], ["O", 0.683, 0.7089, 0.4814], ["Si", 0.3246, 0.7153, 0.6621], ["O", 0.1255, 0.618, 0.4551], ["O", 0.0874, 0.8868, 0.5001], ["O", 0.4336, 0.6122, 0.883], ["O", 0.0701, 0.4332, 0.736], ["O", 0.7247, 0.5878, 0.5536], ["B", 0.3975, 0.0553, 0.7448], ["O", 0.4987, 0.2137, 0.9533], ["Si", 0.3158, 0.2213, 0.8511], ["O", 0.485, 0.9899, 0.4844], ["O", 0.6798, 0.05, 0.5353], ["Si", 0.4476, 0.0972, 0.9248]]}, "structure_after_r2scan": {"lattice_angstrom": [[10.88, 0.0, 0.0], [0.0, 10.88, 0.0], [0.0, 0.0, 31.078]], "sites_fractional": [["Si", 0.986, 0.9625, 0.4504], ["Si", 0.2659, 0.2652, 0.4347], ["Si", 0.0212, 0.5169, 0.4397], ["Si", 0.223, 0.7259, 0.4381], ["Si", 0.5218, 0.018, 0.4318], ["Si", 0.7313, 0.2244, 0.425], ["Si", 0.4835, 0.4591, 0.4356], ["Si", 0.7666, 0.7699, 0.4387], ["Si", 0.1203, 0.373, 0.3944], ["Si", 0.3677, 0.1181, 0.3929], ["Si", 0.1164, 0.869, 0.3956], ["Si", 0.3794, 0.6227, 0.3997], ["Si", 0.6191, 0.3682, 0.3865], ["Si", 0.8901, 0.1107, 0.3945], ["Si", 0.6278, 0.8702, 0.3926], ["Si", 0.8707, 0.6196, 0.3978], ["Si", 0.9976, 0.2469, 0.3501], ["Si", 0.2422, 0.9925, 0.3506], ["Si", 0.9945, 0.7455, 0.3508], ["Si", 0.2518, 0.5008, 0.3519], ["Si", 0.4909, 0.2419, 0.3471], ["Si", 0.7526, 0.0011, 0.3496], ["Si", 0.498, 0.7455, 0.3514], ["Si", 0.7499, 0.5006, 0.3498], ["Si", 0.125, 0.125, 0.3063], ["Si", 0.375, 0.375, 0.3063], ["Si", 0.125, 0.625, 0.3063], ["Si", 0.375, 0.875, 0.3063], ["Si", 0.625, 0.125, 0.3063], ["Si", 0.875, 0.375, 0.3063], ["Si", 0.625, 0.625, 0.3063], ["Si", 0.875, 0.875, 0.3063], ["Si", 0.0, 0.0, 0.2626], ["Si", 0.25, 0.25, 0.2626], ["Si", 0.0, 0.5, 0.2626], ["Si", 0.25, 0.75, 0.2626], ["Si", 0.5, 0.0, 0.2626], ["Si", 0.75, 0.25, 0.2626], ["Si", 0.5, 0.5, 0.2626], ["Si", 0.75, 0.75, 0.2626], ["Si", 0.125, 0.375, 0.2188], ["Si", 0.375, 0.125, 0.2188], ["Si", 0.125, 0.875, 0.2188], ["Si", 0.375, 0.625, 0.2188], ["Si", 0.625, 0.375, 0.2188], ["Si", 0.875, 0.125, 0.2188], ["Si", 0.625, 0.875, 0.2188], ["Si", 0.875, 0.625, 0.2188], ["Si", 0.0, 0.25, 0.175], ["Si", 0.25, 0.0, 0.175], ["Si", 0.0, 0.75, 0.175], ["Si", 0.25, 0.5, 0.175], ["Si", 0.5, 0.25, 0.175], ["Si", 0.75, 0.0, 0.175], ["Si", 0.5, 0.75, 0.175], ["Si", 0.75, 0.5, 0.175], ["Si", 0.125, 0.125, 0.1313], ["Si", 0.375, 0.375, 0.1313], ["Si", 0.125, 0.625, 0.1313], ["Si", 0.375, 0.875, 0.1313], ["Si", 0.625, 0.125, 0.1313], ["Si", 0.875, 0.375, 0.1313], ["Si", 0.625, 0.625, 0.1313], ["Si", 0.875, 0.875, 0.1313], ["Si", 0.0051, 0.0004, 0.0859], ["Si", 0.246, 0.2523, 0.0877], ["Si", 0.9986, 0.5032, 0.088], ["Si", 0.2495, 0.7532, 0.0868], ["Si", 0.5034, 0.0017, 0.0865], ["Si", 0.7491, 0.2479, 0.0857], ["Si", 0.5089, 0.4937, 0.0896], ["Si", 0.7448, 0.7542, 0.0882], ["Si", 0.1287, 0.3856, 0.0436], ["Si", 0.3764, 0.1323, 0.045], ["Si", 0.1307, 0.8807, 0.0387], ["Si", 0.3924, 0.6282, 0.0505], ["Si", 0.6213, 0.3721, 0.0407], ["Si", 0.8834, 0.1288, 0.0419], ["Si", 0.6321, 0.8809, 0.0406], ["Si", 0.8679, 0.6287, 0.0463], ["Si", 0.9814, 0.2862, 0.0014], ["Si", 0.2949, 0.9852, 0.9983], ["Si", 0.9752, 0.7674, 0.0039], ["Si", 0.2832, 0.4984, 0.0079], ["Si", 0.465, 0.2784, 0.9982], ["Si", 0.7848, 0.9825, 0.9986], ["Si", 0.4877, 0.7633, 0.0019], ["Si", 0.7657, 0.4855, 0.0017], ["Si", 0.0976, 0.37, 0.6927], ["Si", 0.2661, 0.9841, 0.6729], ["B", 0.7376, 0.7373, 0.8726], ["O", 0.2323, 0.4087, 0.6734], ["O", 0.1927, 0.6878, 0.6347], ["O", 0.3502, 0.6124, 0.6928], ["O", 0.2909, 0.729, 0.8287], ["O", 0.369, 0.3964, 0.7395], ["O", 0.7088, 0.4387, 0.6231], ["O", 0.7495, 0.0207, 0.8764], ["O", 0.0342, 0.1046, 0.8944], ["O", 0.5221, 0.2231, 0.5106], ["O", 0.3587, 0.0835, 0.6959], ["B", 0.1893, 0.6369, 0.5945], ["Si", 0.3168, 0.0342, 0.5728], ["B", 0.7459, 0.536, 0.911], ["Si", 0.4434, 0.3943, 0.7848], ["O", 0.2675, 0.7976, 0.4825], ["O", 0.0873, 0.1203, 0.546], ["O", 0.0337, 0.3375, 0.868], ["Si", 0.0167, 0.0901, 0.6965], ["O", 0.2592, 0.3131, 0.8879], ["Si", 0.7455, 0.466, 0.5737], ["O", 0.1059, 0.4989, 0.9188], ["Si", 0.4895, 0.7292, 0.9029], ["O", 0.9662, 0.9933, 0.8288], ["O", 0.4927, 0.0948, 0.762], ["O", 0.7381, 0.2953, 0.472], ["Si", 0.3621, 0.4633, 0.6939], ["O", 0.8286, 0.8236, 0.6629], ["O", 0.3199, 0.0435, 0.9496], ["O", 0.5079, 0.5457, 0.5996], ["O", 0.7248, 0.4453, 0.8811], ["O", 0.1859, 0.144, 0.8299], ["Si", 0.7968, 0.9696, 0.6613], ["Si", 0.5921, 0.517, 0.6416], ["Si", 0.7292, 0.3312, 0.7758], ["O", 0.8876, 0.0146, 0.5633], ["O", 0.7249, 0.8296, 0.558], ["O", 0.5227, 0.7138, 0.9534], ["O", 0.8115, 0.8088, 0.8471], ["Si", 0.0912, 0.0432, 0.8517], ["O", 0.8912, 0.6299, 0.6207], ["O", 0.2171, 0.2113, 0.4813], ["O", 0.4985, 0.4408, 0.6722], ["O", 0.4641, 0.0285, 0.5658], ["Si", 0.9211, 0.48, 0.7171], ["O", 0.6835, 0.36, 0.5475], ["O", 0.9667, 0.4595, 0.4864], ["O", 0.7512, 0.0431, 0.9521], ["O", 0.2965, 0.1818, 0.563], ["B", 0.2022, 0.888, 0.5036], ["Si", 0.186, 0.2221, 0.5318], ["O", 0.2912, 0.6252, 0.5689], ["O", 0.4267, 0.5313, 0.8042], ["O", 0.2461, 0.603, 0.972], ["O", 0.5125, 0.7193, 0.5422], ["O", 0.8145, 0.426, 0.7477], ["O", 0.8794, 0.8709, 0.9856], ["O", 0.5621, 0.0096, 0.9174], ["O", 0.9048, 0.2572, 0.5355], ["O", 0.0256, 0.2574, 0.9523], ["Si", 0.747, 0.9724, 0.5691], ["O", 0.8756, 0.8584, 0.4568], ["O", 0.7284, 0.0021, 0.706], ["O", 0.7205, 0.5245, 0.9534], ["O", 0.7392, 0.2039, 0.7504], ["O", 0.6676, 0.6356, 0.6613], ["O", 0.1243, 0.3573, 0.5416], ["Si", 0.3392, 0.5912, 0.84], ["Si", 0.2587, 0.8108, 0.8714], ["O", 0.3693, 0.3906, 0.9864], ["O", 0.0171, 0.6858, 0.9623], ["O", 0.177, 0.7275, 0.9031], ["Si", 0.1551, 0.417, 0.8794], ["O", 0.9295, 0.0791, 0.4809], ["O", 0.6135, 0.7592, 0.8758], ["O", 0.7782, 0.3112, 0.8244], ["O", 0.0852, 0.2227, 0.6947], ["O", 0.4213, 0.7512, 0.6234], ["O", 0.1808, 0.9294, 0.8605], ["O", 0.9066, 0.4666, 0.5703], ["O", 0.8329, 0.2611, 0.8964], ["O", 0.2763, 0.0044, 0.622], ["O", 0.3976, 0.1269, 0.8758], ["O", 0.3895, 0.8383, 0.8946], ["O", 0.7904, 0.6444, 0.895], ["Si", 0.9817, 0.3815, 0.5295], ["O", 0.3777, 0.8618, 0.9948], ["Si", 0.5336, 0.0778, 0.5227], ["O", 0.3667, 0.3701, 0.447], ["O", 0.379, 0.2913, 0.8142], ["Si", 0.8133, 0.6778, 0.6629], ["B", 0.9639, 0.5699, 0.5935], ["O", 0.8792, 0.6186, 0.7048], ["Si", 0.6601, 0.7193, 0.5318], ["O", 0.1302, 0.9958, 0.692], ["B", 0.6872, 0.0245, 0.9148], ["Si", 0.1361, 0.6314, 0.939], ["Si", 0.822, 0.9547, 0.8371], ["Si", 0.9473, 0.1121, 0.5304], ["O", 0.6325, 0.1167, 0.437], ["O", 0.9202, 0.0554, 0.6583], ["O", 0.3084, 0.8484, 0.6877], ["O", 0.0786, 0.5914, 0.5796], ["Si", 0.9788, 0.2394, 0.9035], ["O", 0.2158, 0.5074, 0.8441], ["O", 0.2544, 0.9351, 0.5411], ["O", 0.5554, 0.4561, 0.4832], ["O", 0.8729, 0.3854, 0.9929], ["O", 0.9663, 0.4161, 0.67], ["O", 0.7126, 0.9945, 0.6194], ["Si", 0.6216, 0.3319, 0.5014], ["B", 0.779, 0.34, 0.8674], ["Si", 0.433, 0.6634, 0.581], ["O", 0.939, 0.0733, 0.7404], ["O", 0.5882, 0.3763, 0.7762], ["Si", 0.7894, 0.0657, 0.7485], ["O", 0.7595, 0.989, 0.7913], ["O", 0.6882, 0.7222, 0.4814], ["Si", 0.3194, 0.7245, 0.6606], ["O", 0.124, 0.6193, 0.4543], ["O", 0.0904, 0.9258, 0.4901], ["O", 0.4224, 0.6046, 0.8839], ["O", 0.0595, 0.448, 0.737], ["O", 0.7207, 0.5975, 0.5533], ["B", 0.428, 0.0872, 0.7302], ["O", 0.4938, 0.2137, 0.9516], ["Si", 0.3048, 0.2164, 0.8509], ["O", 0.485, 0.994, 0.4829], ["O", 0.676, 0.0568, 0.5349], ["Si", 0.4415, 0.096, 0.9243]]}, "definitions": "The barrier for holes is the channel's valence edge less the insulator's, and that for electrons is the insulator's conduction edge less the channel's. By our own rule, the glass's valence edge passes over one filled level for every 20 anions, which in oxides usually puts it 0.2 to 0.7 eV under the highest, and with nitrogen can put it further. Its conduction edge passes over up to as many empty levels that are spread over fewer than ten atoms.", "run_times": ["r²SCAN and HSE06 on the channel's crystal in our DFT code (8 atoms): 26 s on 16 vCPUs (Intel Xeon).", "melt, quench and vibrations of the glass with PET-MAD, 6 runs (116 atoms): 1,017 to 2,958 s each on 4 vCPUs (AMD EPYC, Intel Xeon).", "r²SCAN relaxation of the glass in our DFT code, 6 runs (116 atoms): 87 to 425 s each on 16 vCPUs (AMD EPYC, Intel Xeon).", "levels of the glass in our DFT code, once with HSE06 and twice with dielectric-dependent PBE0, 6 runs (116 atoms): 215 to 599 s each on 16 vCPUs (AMD EPYC, Intel Xeon).", "melt and quench of the insulator on the channel with PET-MAD, 10 runs (220 atoms): 550 to 1,357 s each on 16 vCPUs (AMD EPYC, Intel Xeon).", "r²SCAN relaxation of the stack in our DFT code, 10 runs (220 atoms): 122 to 231 s each on 16 vCPUs (Intel Xeon)."]}